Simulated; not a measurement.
{"formula": "YSbF8", "space_group": "P2_1/m", "property": "surface energy and band edges", "of": {"face": "(0 0 1)", "termination": "half a plane of F, with half a plane of F at 1.06 Å and Sb at 1.79 Å beneath it as cut"}, "method": {"name": "r²SCAN on a slab, with HSE06 for the band edges that are marked so", "program": "dft", "known_error": "In our tests on ten faces, ionisation energies were on average 0.4 eV off in HSE06 and 0.8 in r²SCAN, and up to 1.1 and 1.7 too low (MgO), and seven faces' affinities 0.3 and 0.4 eV off on average, and up to 0.9 and 1.2; the surface energy is untested."}, "notes": ["The cut isn't flat, but goes round some atoms.", "The cut breaks 4.9 Y–F (2.38 Å) bonds per nm², for the two new faces together.", "The slab is bare and stoichiometric. A learned potential (PET-OMat) chose its cut and starting positions, from which r²SCAN relaxed it, with its middle held. A reconstruction may have been missed.", "The values leave out spin–orbit coupling.", "The remaining notes are on the crystal's structure and ground state.", "The gap of a halide in r²SCAN is typically 25 to 35% too narrow, by our tests."], "values": {"surface_energy_J_per_m2": 0.19, "ionisation_energy_eV": 10.13, "electron_affinity_eV": 5.35, "ionisation_energy_hse06_eV": 11.24, "electron_affinity_hse06_eV": 5.07, "gap_at_face_eV": 4.77, "tensile_surface_stress_averaged_over_directions_N_per_m": 0.4, "outer_atoms_move_out_from_slab_middle_A": {"F": 0.01}}, "structure": {"cell": {"a": 6.247, "b": 6.484, "c": 6.937, "beta": 105.78}, "sites": [["Y", "2e", 0.0824, 0.25, 0.4239], ["Sb", "2e", 0.698, 0.25, 0.8095], ["F", "2e", 0.459, 0.25, 0.9197], ["F", "2e", 0.4968, 0.25, 0.5494], ["F", "2e", 0.887, 0.25, 0.0783], ["F", "2e", 0.9689, 0.25, 0.733], ["F", "4f", 0.1949, 0.5294, 0.5999], ["F", "4f", 0.2749, 0.0414, 0.2087]], "relaxed_in": "r²SCAN", "starting_structure": "a guess, made by putting other elements into another crystal's structure, and relaxing or resizing it with learned potentials", "slab": {"atoms": 60, "thickness_A": 20.0, "surface_cell": {"a": 6.25, "b": 6.48, "gamma": 90.0}}}, "ground_state": {"method": "r²SCAN", "program": "dft", "energy_above_hull_meV_per_atom": 0, "magnetic_order": "none"}, "run_times": {"this_property": ["The learned potential PET-OMat, first guess at the structure, which DFT may not use (20 atoms): 13 s on 4 vCPUs (Intel Xeon).", "The learned potential PET-OMat, screening and relaxations of candidate slabs, 3 runs (at most 128 atoms): from 3.2 min (1 face) to 13 min (13 faces) on 16 vCPUs (AMD EPYC), summing to 21 min.", "r²SCAN relaxation in a fixed cell, 6 runs (cell with vacuum): from 22 s (40 atoms, 9 k-points, 6 steps) to 39 s (100 atoms, 6 k-points, 6 steps) on 16 vCPUs (Intel Xeon), summing to 3.2 min.", "r²SCAN single point, 7 runs (cell with vacuum): from 19 s (40 atoms, 12 k-points) to 39 s (60 atoms, 16 k-points) on 16 vCPUs (Intel Xeon), summing to 3.1 min.", "r²SCAN single point, 5 runs: from 21 s (20 atoms, 56 k-points) to 42 s (40 atoms, 4 k-points, cell with vacuum) on 4 vCPUs (Intel Xeon), summing to 2.8 min.", "r²SCAN single point with band energies, 3 runs (cell with vacuum): from 45 s (60 atoms, 12 k-points, bands at 16 k-points) to 2.7 min (100 atoms, 8 k-points, bands at 14 k-points) on 16 vCPUs (Intel Xeon), summing to 4.3 min.", "r²SCAN single point with band energies, 2 runs (20 atoms, bands at 1 k-point): 13 s (3×3×3 k-mesh) and 15 s (24 k-points) on 4 vCPUs (Intel Xeon).", "HSE06 single point with band energies (20 atoms, 3×3×3 k-mesh, bands at 1 k-point): 23 s on 16 vCPUs (Intel Xeon).", "HSE06 single point, 3 runs (4 k-points, cell with vacuum): from 41 s (40 atoms) to 2.2 min (60 atoms) on 16 vCPUs (Intel Xeon), summing to 3.8 min.", "Together these used 9.6 vCPU-hours.", "These runs were for 3 cuts of its faces together."]}}